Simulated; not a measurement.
{"formula": "MnSb2S4", "space_group": "C2/m", "property": "surface energy and band edges", "of": {"face": "(1 0 -2)", "termination": "Sb, with S at 0.58 Å, S at 1.56 Å, S at 1.64 Å and S at 2.40 Å beneath it as cut"}, "method": {"name": "r²SCAN+rVV10 on a slab, with HSE06 for the band edges that are marked so", "program": "dft", "known_error": "Magnets with a gap are untested, and on ten faces of other crystals ionisation energies were on average 0.8 eV too low in r²SCAN and 0.4 eV off in HSE06, and up to 1.7 and 1.1 too low."}, "notes": ["The slab was started in the crystal's magnetic order, and no other was tried at the face.", "The band edges are the crystal's own, and leave out the face's states in the gap.", "Layers, chains or molecules can stay where the learned potential left them, with forces under the limit, so the outer atoms' moves are unsure.", "The moments are sizes, for each element's outermost atoms, however deep those lie. Each is within a sphere whose radius is about 0.4 of its atom's shortest bond, so a change in that bond at the face changes the value by that alone.", "The cut isn't flat, but goes round some atoms.", "The cut breaks only long contacts, 11.2 Sb–S (2.99 to 3.24 Å) per nm², for the two new faces together.", "The slab's atoms weren't shaken in DFT, so any distortion that orders the orbitals at the face may have been missed. In our tests with a U on six faces whose ions have a choice of orbitals, shaking lowered two surface energies, by 12 and 23%.", "The slab is bare and stoichiometric. A learned potential (PET-OMat) chose its cut and starting positions, from which r²SCAN+rVV10 relaxed it, with its middle held. A reconstruction may have been missed.", "The values leave out spin–orbit coupling.", "The remaining notes are on the crystal's structure and ground state.", "A non-collinear magnetic order, of which none was calculated, may be lower.", "Without a U, the gap in r²SCAN+rVV10 of a compound with moments on an open d shell can be several times too narrow.", "r²SCAN+rVV10 can choose the wrong magnetic order, or give one to a crystal that really has none."], "values": {"surface_energy_J_per_m2": 0.37, "ionisation_energy_eV": 4.55, "electron_affinity_eV": 3.39, "ionisation_energy_hse06_eV": 5.0, "electron_affinity_hse06_eV": 3.18, "gap_at_face_eV": 0.36, "empty_surface_states_below_conduction_bottom_eV": 0.8, "tensile_surface_stress_averaged_over_directions_N_per_m": 0.4, "outer_atoms_move_out_from_slab_middle_A": {"Sb": -0.07}, "moment_within_spheres_of_topmost_atoms_μB": {"Mn": 4.29}, "their_moment_within_spheres_in_the_crystal_μB": {"Mn": 4.29}}, "structure": {"cell": {"a": 12.557, "b": 3.802, "c": 15.062, "beta": 113.94}, "sites": [["Mn", "2a", 0, 0, 0], ["Mn", "2c", 0, 0, 0.5], ["Sb", "4i", 0.2312, 0, 0.3736], ["Sb", "4i", 0.3546, 0, 0.1306], ["S", "4i", 0.0069, 0, 0.1674], ["S", "4i", 0.1608, 0, 0.6724], ["S", "4i", 0.3441, 0, 0.9623], ["S", "4i", 0.3876, 0, 0.5412]], "relaxed_in": "r²SCAN+rVV10", "starting_structure": "a calculated one from the Materials Project", "slab": {"atoms": 140, "thickness_A": 18.4, "surface_cell": {"a": 7.6, "b": 23.46, "gamma": 90.1}}}, "ground_state": {"method": "r²SCAN+rVV10", "program": "dft", "energy_above_hull_meV_per_atom": 2, "magnetic_order": "antiferromagnetic"}, "notes_on_the_results": {"notes": ["Another cut of this face gives 0.42 J/m²."]}, "run_times": {"this_property": ["The learned potential PET-OMat, first guess at the structure, which DFT may not use (28 atoms): 11 s on 4 vCPUs (AMD EPYC).", "The learned potential PET-OMat, screening and relaxations of candidate slabs, 4 runs: from 80 s (at most 96 atoms, 1 face) to 4.5 min (at most 96 atoms, 13 faces) on 16 vCPUs, summing to 12 min.", "r²SCAN+rVV10 single point, 16 runs (spin-polarised): from 14 s (28 atoms, 4 k-points, cell with vacuum) to 5.1 min (140 atoms, 8 k-points, cell with vacuum) on 16 vCPUs (AMD EPYC), summing to 22 min.", "r²SCAN+rVV10 relaxation in a fixed cell, 8 runs (spin-polarised, cell with vacuum): from 49 s (28 atoms, 9 k-points, 7 steps) to 4.7 min (140 atoms, 3 k-points, 7 steps) on 16 vCPUs (AMD EPYC), summing to 27 min.", "r²SCAN+rVV10 single point with band energies, 5 runs (spin-polarised): from 19 s (28 atoms, 18 k-points, bands at 1 k-point) to 10 min (140 atoms, 8 k-points, bands at 11 k-points, cell with vacuum) on 16 vCPUs (AMD EPYC), summing to 27 min.", "HSE06 single point with band energies (28 atoms, 18 k-points, bands at 7 k-points, spin-polarised): 1.8 min on 32 vCPUs (AMD EPYC).", "HSE06 single point (28 atoms, 4 k-points, spin-polarised, cell with vacuum): 13 min on 16 vCPUs (AMD EPYC).", "HSE06 single point, 2 runs (84 atoms, 3 k-points, spin-polarised, cell with vacuum): 49 to 75 min each on 32 vCPUs (AMD EPYC).", "HSE06 single point, unfinished (56 atoms, 6 k-points, spin-polarised, cell with vacuum): 5.0 h on 32 vCPUs (AMD EPYC).", "Together these used 254 vCPU-hours.", "These runs were for 4 cuts of its faces together."]}}